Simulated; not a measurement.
{"series": "Loss of NH2 from M(NH2)4 as a radical, in the gas", "what_changes": "the central atom, M", "about": "These values are gathered from the members' own records, and the series may have further members that aren't given here. A pair of members is compared in the methods that have both. The methods disagree on it if two put it in opposite orders, each by more than any stated margin, and it's otherwise too close to tell if one is within that margin. Signs are counted likewise. A percentage is null where the mean size is within the margin. Agreement between methods doesn't show that they're right.", "quantities": [{"quantity": "the reaction's enthalpy at 298 K, in kJ/mol", "methods_and_checks": [{"for": ["Ti(NH2)4", "Zr(NH2)4", "Hf(NH2)4", "V(NH2)4", "Mo(NH2)4"], "about": "Single points, in Gaussian bases, on PBE0-D3(BJ) structures, with shared vibrational and spin–orbit terms. CCSD(T) is in a triple-zeta basis, with MP2's correction to quadruple zeta. A member may never have been made. The check that follows covers only the members that are marked as within it. On 30 measured transition metals' bond enthalpies (nearly all to F, Cl or methyl, and none of them to Zr or Hf), ωB97M-V is off by a mean of 18 kJ/mol (4.8%), and passes the marks that were set beforehand."}, {"for": ["Si(NH2)4", "Ge(NH2)4", "Sn(NH2)4", "Pb(NH2)4"], "about": "Single points, in Gaussian bases, on PBE0-D3(BJ) structures, with shared vibrational and spin–orbit terms. CCSD(T) is in a triple-zeta basis, with MP2's correction to quadruple zeta. A member may never have been made. The check that follows covers only the members that are marked as within it. On 36 measured main-group bond enthalpies (nearly all to H, halogens or alkyls, and none of them to Ga or In), ωB97M-V is off by a mean of 10 kJ/mol (3.1%), and passes the marks that were set beforehand."}], "members": [{"member": "Ti(NH2)4", "ωB97M-V": 345.2, "PBE0-D3(BJ)": 344.7, "r²SCAN-D4": 357.3, "ωB97M(2)": 360.5, "CCSD(T)": 364.4}, {"member": "Zr(NH2)4", "ωB97M-V": 416.2, "PBE0-D3(BJ)": 398.9, "r²SCAN-D4": 391.5, "ωB97M(2)": 414.9, "CCSD(T)": 411.1}, {"member": "Hf(NH2)4", "ωB97M-V": 444.5, "PBE0-D3(BJ)": 424.6, "r²SCAN-D4": 418.1, "ωB97M(2)": 443.8, "CCSD(T)": 439.9}, {"member": "V(NH2)4", "note": "CCSD(T) is unsure for V(NH2)3, whose T1 diagnostic is 0.044.", "ωB97M-V": 310.4, "PBE0-D3(BJ)": 312.8, "r²SCAN-D4": 333.9, "ωB97M(2)": 336.0, "CCSD(T)": 333.2}, {"member": "Mo(NH2)4", "ωB97M-V": 296.9, "PBE0-D3(BJ)": 281.5, "r²SCAN-D4": 278.6, "ωB97M(2)": 311.1, "CCSD(T)": 293.2}, {"member": "Si(NH2)4", "ωB97M-V": 482.8, "PBE0-D3(BJ)": 455.4, "r²SCAN-D4": 445.2, "ωB97M(2)": 482.9, "CCSD(T)": 476.3}, {"member": "Ge(NH2)4", "ωB97M-V": 367.3, "PBE0-D3(BJ)": 353.7, "r²SCAN-D4": 338.4, "ωB97M(2)": 377.4, "CCSD(T)": 375.2}, {"member": "Sn(NH2)4", "ωB97M-V": 307.3, "PBE0-D3(BJ)": 290.6, "r²SCAN-D4": 273.3, "ωB97M(2)": 314.6, "CCSD(T)": 310.2}, {"member": "Pb(NH2)4", "ωB97M-V": 204.3, "PBE0-D3(BJ)": 184.2, "r²SCAN-D4": 161.9, "ωB97M(2)": 211.1, "CCSD(T)": 204.1}], "agreement": {"margin": 4.0, "all methods": {"on_each_member's_sign": {"agree": 9, "disagree": 0}, "on_each_pair's_order": {"agree": 33, "disagree": 2, "too_close_to_tell": 1}}, "PBE0-D3(BJ) against ωB97M-V": {"on_each_member's_sign": {"agree": 9, "disagree": 0}, "on_each_pair's_order": {"agree": 35, "disagree": 0, "too_close_to_tell": 1}, "mean_difference": -14.3, "mean_absolute_difference_as_percent_of_the_mean_size": 4.2, "mean_absolute_difference_in_changes_between_members_as_percent_of_their_mean_size": 10.5}, "r²SCAN-D4 against ωB97M-V": {"on_each_member's_sign": {"agree": 9, "disagree": 0}, "on_each_pair's_order": {"agree": 33, "disagree": 2, "too_close_to_tell": 1}, "mean_difference": -19.6, "mean_absolute_difference_as_percent_of_the_mean_size": 7.8, "mean_absolute_difference_in_changes_between_members_as_percent_of_their_mean_size": 24.5}, "ωB97M(2) against ωB97M-V": {"on_each_member's_sign": {"agree": 9, "disagree": 0}, "on_each_pair's_order": {"agree": 34, "disagree": 0, "too_close_to_tell": 2}, "mean_difference": 8.6, "mean_absolute_difference_as_percent_of_the_mean_size": 2.6, "mean_absolute_difference_in_changes_between_members_as_percent_of_their_mean_size": 10.2}, "CCSD(T) against ωB97M-V": {"on_each_member's_sign": {"agree": 9, "disagree": 0}, "on_each_pair's_order": {"agree": 35, "disagree": 0, "too_close_to_tell": 1}, "mean_difference": 3.63, "mean_absolute_difference_as_percent_of_the_mean_size": 2.3, "mean_absolute_difference_in_changes_between_members_as_percent_of_their_mean_size": 12.1}}}, {"quantity": "the length of the bond that breaks, in Å", "methods_and_checks": ["Relaxed in PBE0-D3(BJ), in the DFT code. On 33 measured gas-phase bond lengths, PBE0-D3(BJ) is off by a mean of 0.009 Å (0.5%), and passes the marks that were set beforehand."], "members": [{"member": "Ti(NH2)4", "PBE0-D3(BJ)": 1.893}, {"member": "Zr(NH2)4", "PBE0-D3(BJ)": 2.047}, {"member": "Hf(NH2)4", "PBE0-D3(BJ)": 2.033}, {"member": "V(NH2)4", "PBE0-D3(BJ)": 1.847}, {"member": "Mo(NH2)4", "PBE0-D3(BJ)": 1.925}, {"member": "Si(NH2)4", "PBE0-D3(BJ)": 1.718}, {"member": "Ge(NH2)4", "PBE0-D3(BJ)": 1.826}, {"member": "Sn(NH2)4", "PBE0-D3(BJ)": 2.022}, {"member": "Pb(NH2)4", "PBE0-D3(BJ)": 2.13}]}]}